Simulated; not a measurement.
{"formula": "Sn3Ge", "space_group": "P-4m2", "property": "core-level shift in X-ray photoemission", "of": {"line": "Ge 3d", "reference": "germanium, in space group 227"}, "method": {"name": "r²SCAN without spin–orbit coupling, with a core electron lifted to the Fermi level on one atom in a supercell of 32 atoms, and the valence electrons relaxed (ΔSCF). Our own script subtracts the reference crystal's result", "program": "VASP 6.6.1, with our DFT code and pydefect 0.10.1 for a charged supercell's images", "known_error": "In our tests on 43 lines of metals it missed the measured shifts by 0.3 eV on average, and Pd's and Pt's in intermetallics were about 0.6 too high."}, "notes": ["The reference is counted from its valence band's top, so the shift is higher than it would be from its Fermi level, by up to its gap. The reference's hole is corrected for its periodic images, and that is subtracted with it.", "A positive shift is a higher binding energy than the reference's. The initial-state part is from the level's depth in the ground state, and the screening part is positive where the hole is screened less well than in the reference. Satellites, vibrations and surfaces are left out.", "The level's depth is from the crystal's own cell, and the screening part from two runs of the supercell with the same settings, with the hole and without. There the hole's atom is a species of its own, and the others may have softer PAW files.", "The reference was calculated at its measured structure.", "The remaining notes are on the crystal's structure and ground state.", "r²SCAN puts grey tin, the reference for Sn, about 0.1 eV per atom too far below white tin, the metal (against the real difference in Mehl et al., arXiv:2010.07168). So a metal's formation energy can be about 0.1 eV too high for each Sn atom, as our fit to measured intermetallics also finds, with a wide scatter. That changes its energy above the hull only where elemental Sn is a competing phase."], "values": {"binding_energy_from_the_fermi_level_eV": 29.28, "binding_energy_shift_eV": -0.08, "initial_state_part_eV": 0.14, "screening_part_eV": -0.22, "counted_from": "the Fermi level", "reference_counted_from": "the valence band's top"}, "structure": {"cell": {"a": 4.486, "c": 6.37}, "sites": [["Sn", "1a", 0, 0, 0], ["Sn", "2g", 0, 0.5, 0.266], ["Ge", "1c", 0.5, 0.5, 0.5]], "relaxed_in": "r²SCAN", "starting_structure": "an ordered model of a disordered alloy, made by putting other elements into a structure from the Materials Project or the Crystallography Open Database and relaxing it with the learned potential PET-OMat"}, "ground_state": {"method": "r²SCAN", "program": "our DFT code", "energy_above_hull_meV_per_atom": 40, "magnetic_order": "none"}, "run_times": {"this_property": ["Our DFT code, r²SCAN DFPT permittivity and Born charges with their ground state (2 atoms, 9×9×9 k-mesh, further k-points of its own for the field's response): 6 s on 4 vCPUs (AMD EPYC).", "pydefect, image-charge correction: 3 s on 4 vCPUs (AMD EPYC).", "Its runs, timed or not, include those on its reference."]}}